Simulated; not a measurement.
{"formula": "IrSbS", "space_group": "P2_13", "property": "large polarons", "method": {"name": "r²SCAN, by Fröhlich's model and Feynman's solution of it, from the band masses, the Born charges and the vibrations at Γ", "program": "dft", "known_error": "In our tests on six simple semiconductors and halides, the electrons' coupling lay within 20% of the value that follows from measurements in five (listed by Devreese, arXiv:cond-mat/0004497) and was half of it in CuCl (whose measured phonon we took from memory), and holes, edges of d or f bands and compounds of Pb, Bi or Po weren't tested."}, "notes": ["Spin–orbit coupling is left out. Where the edge is made of the p, d or f levels of Ir or Sb, it can change a mass severalfold, and the other values change with the mass.", "Masses are in electron masses, at the polar phonons' energy from each band edge, and α is the Fröhlich coupling. The model leaves out short-range forces, which can trap a carrier whatever its α.", "Here k is in the reciprocal vectors of the cell that is given.", "The remaining notes are on the crystal's structure and ground state.", "The gap in r²SCAN is typically 20 to 30% too narrow, by our tests.", "With spin–orbit coupling a gap in r²SCAN is usually too narrow, so it needn't be nearer the real one than the gap without."], "caution": "Some of these results are doubtful; see the notes after them.", "values": {"electron_frohlich_coupling": null, "electron_polaron_binding_meV": null, "electron_polaron_mass_m_e": null, "hole_frohlich_coupling": 0.256, "hole_polaron_binding_meV": 6.9, "hole_polaron_mass_m_e": 0.54, "mean_longitudinal_polar_phonon_meV": 27}, "structure": {"cell": {"a": 6.073}, "sites": [["Ir", "4a", 0.0119, 0.0119, 0.0119], ["Sb", "4a", 0.3779, 0.3779, 0.3779], ["S", "4a", 0.6164, 0.6164, 0.6164]], "relaxed_in": "r²SCAN", "starting_structure": "a calculated one from the Materials Project"}, "ground_state": {"method": "r²SCAN", "program": "dft", "energy_above_hull_meV_per_atom": 0, "magnetic_order": "none"}, "notes_on_the_results": {"notes": ["ε∞ is 14.54 and ε₀ is 18.8, and 1/ε∞ − 1/ε₀, as a mean over directions, is 0.0155. The longitudinal polar modes that screen most lie between 21 and 30 meV.", "Electrons, at a point near k = (0.2, 0.2, 0): the conductivity mass is 1.2, and α uses ⟨√m⟩² = 1.3. Summed over the polar modes, α is 0.40, and with a mean phonon of 27 meV the length √(ħ/2mω) is 10.4 Å. The polaron is bound by 10.9 meV, and its mass is 1.3. None of these numbers for the electrons counts as a value, since in r²SCAN another valley at a point near k = (0.44, 0.44, 0.44), or a flat stretch of the band, lies within 0.05 eV of their edge, and the model leaves that out.", "Holes, at a point near k = (0.4, 0, 0.33): the conductivity mass is 0.51, and α uses ⟨√m⟩² = 0.53. Summed over the polar modes, α is 0.26, and with a mean phonon of 27 meV the length √(ħ/2mω) is 16.3 Å. The polaron is bound by 6.9 meV, and its mass is 0.54."]}, "run_times": {"this_property": ["r²SCAN DFPT Γ-point phonons, permittivity and Born charges with their ground state (12 atoms, 5×5×5 k-mesh, 5×5×5 k-mesh for the density and further k-points of its own for the field's response): 39 s on 16 vCPUs (AMD EPYC).", "r²SCAN single point with band energies, 2 runs (12 atoms, 54 k-points): 16 s (bands at 197 k-points) and 17 s (bands at 196 k-points) on 16 vCPUs (AMD EPYC).", "r²SCAN single point with band energies, 3 runs (12 atoms, 54 k-points): from 9 s (bands at 1 k-point) to 10 s (bands at 7 k-points) on 4 vCPUs (AMD EPYC), summing to 29 s.", "Together these used 21 vCPU-minutes."]}}